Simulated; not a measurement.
{"formula": "ScPSe2S2", "space_group": "P-1", "property": "electric field gradients and quadrupole couplings", "method": {"name": "r²SCAN+rVV10", "program": "dft", "known_error": "In our tests on 74 crystals, 83 quadrupole couplings of various elements lay typically 10% from the measured ones, and within 25% four times in five, though small ones can be far off."}, "notes": ["The gradients are for atoms at rest. Vzz is the tensor's principal value of largest size. A coupling is the size of eQVzz/h, for the isotope's tabulated quadrupole moment Q (Stone, IAEA, INDC(NDS)-0833, 2021). A site's number counts its element's sites in the structure's order.", "The remaining notes are on the crystal's structure and ground state.", "The gap in r²SCAN+rVV10 is typically 20 to 30% too narrow, by our tests."], "structure": {"cell": {"a": 6.297, "b": 6.659, "c": 6.707, "alpha": 84.71, "beta": 87.87, "gamma": 83.47}, "sites": [["Sc", "2i", 0.2034, 0.1943, 0.0635], ["P", "2i", 0.3088, 0.7665, 0.8063], ["Se", "2i", 0.1028, 0.5293, 0.7578], ["Se", "2i", 0.3955, 0.7742, 0.1227], ["S", "2i", 0.0914, 0.0204, 0.7479], ["S", "2i", 0.4222, 0.2476, 0.3646]], "relaxed_in": "r²SCAN+rVV10", "starting_structure": "a calculated one from the Open Quantum Materials Database"}, "values": {"sites": {"Sc": {"Vzz_1e21_V_per_m2": -1.91, "asymmetry": 0.64, "Vzz_axis": "at 29° to its shortest bond (to S)", "isotope": "45Sc", "quadrupole_coupling_size_MHz": 10.2, "highest_NQR_line_MHz": 2.09}, "P": {"Vzz_1e21_V_per_m2": -1.48, "asymmetry": 0.28}, "Se1": {"Vzz_1e21_V_per_m2": 40.8, "asymmetry": 0.13}, "Se2": {"Vzz_1e21_V_per_m2": 40.1, "asymmetry": 0.14}, "S1": {"Vzz_1e21_V_per_m2": 16.3, "asymmetry": 0.14, "isotope": "33S", "quadrupole_coupling_size_MHz": 27.4, "highest_NQR_line_MHz": 13.7}, "S2": {"Vzz_1e21_V_per_m2": 17.5, "asymmetry": 0.17, "isotope": "33S", "quadrupole_coupling_size_MHz": 29.3, "highest_NQR_line_MHz": 14.7}}}, "ground_state": {"method": "r²SCAN+rVV10", "program": "dft", "energy_above_hull_meV_per_atom": 3, "magnetic_order": "none"}, "run_times": {"this_property": ["r²SCAN+rVV10 single point with electric field gradients (12 atoms, 144 k-points): 12 s on 16 vCPUs (AMD EPYC)."]}}